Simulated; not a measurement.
{"formula": "Sr2In3Bi3", "space_group": "Pmmm", "property": "optical response and colour of a metal", "method": {"name": "r²SCAN+rVV10", "program": "dft", "known_error": "In our tests on 21 metals, its reflectance near 633 nm missed the measured one by 4 percentage points in the median, but by 19 to 28 in copper, TiN and AuAl₂, and in an earlier test by 38 in VN."}, "notes": ["The spectrum is that of independent particles, without local fields or spin–orbit coupling. The free electrons' damping isn't calculated, but taken as 0.1 eV. The transitions between bands are smeared by 0.1 eV, and their lifetimes, which would smooth peaks and dips, are left out.", "A reflectance is a flat surface's at normal incidence, and the colour is that of its mirror reflection in daylight. They and ε are means over polarisations. The film is free-standing and has that mean ε, and the sunlight is AM1.5G. The sphere is far smaller than the wavelength, and a value for a range is a mean over photon energy.", "The lowest plasmon is taken as the first energy at which ε₁ rises through zero with an ε₂ under 2, or under 5 if that zero is sharp. The strongest peak of energy loss can lie far higher. Over 8 eV ε₁ often grazes zero, so the plasmon can be many eV wide, and another zero could have counted. Its energy hasn't been tested against measurement."], "structure": {"cell": {"a": 4.817, "b": 5.058, "c": 9.866}, "sites": [["Sr", "2q", 0, 0, 0.2515], ["In", "1e", 0, 0.5, 0], ["In", "2t", 0.5, 0.5, 0.2312], ["Bi", "1b", 0.5, 0, 0], ["Bi", "1d", 0.5, 0, 0.5], ["Bi", "1g", 0, 0.5, 0.5]], "relaxed_in": "r²SCAN+rVV10", "starting_structure": "a calculated one from the Alexandria database"}, "values": {"unscreened_plasma_energy_of_free_electrons_eV": 5.24, "least_unscreened_plasma_energy_over_polarisations_eV": 3.89, "polarisation_of_plasmon_and_onset": "along b", "lowest_plasmon_eV": 11.03, "interband_onset_eV": null, "reflectance_percent": {"450 nm": 72, "550 nm": 73, "633 nm": 74, "650 nm": 73}, "permittivity_at_633_nm": {"ε1": -17, "ε2": 21}, "interband_ε2": {"0.5 eV": 90, "0.75 eV": 75, "1 eV": 57, "1.25 eV": 41, "1.5 eV": 30, "2 eV": 20, "3 eV": 7.4, "5 eV": 4.5}, "plasmonic_quality_−ε1/ε2_at_633_nm": 0.84, "colour_CIELAB": {"L*": 89, "a*": 0, "b*": 1, "C*": 1}, "sunlight_absorbed_by_an_opaque_piece_percent": 25, "daylight_through_a_10_nm_film_percent": 22, "width_of_hyperbolic_range_eV": 0.0, "absorption_of_a_small_sphere_in_water_um2_per_um3": {"400 to 700 nm": 14, "700 to 1350 nm": 2.8}, "mean_interband_ε2_from_800_to_2500_nm": 57}, "ground_state": {"method": "r²SCAN+rVV10", "program": "dft", "energy_above_hull_meV_per_atom": 72, "magnetic_order": "none"}, "notes_on_the_results": {"notes": ["The free electrons' plasma energy is 5.24 eV (5.7 along a, 5.9 along b and 3.9 along c). The plasmon is given for light polarised along b, where the crystal conducts best. With the transitions between bands, the lowest plasmon lies at 11.03 eV, where that polarisation's ε₁ rises through zero and ε₂, with the free electrons' part, is 0.43.", "For light polarised along b, the ε₂ of the transitions between bands is already over 1 at 0.3 eV, the lowest energy that is looked at, so no onset is given. A clear window, in which it stays under 1 just above the plasmon, is looked for only where the plasmon lies under 5 eV.", "At 633 nm, by axis, ε is −18 + 20i along a, −21 + 16i along b and −14 + 27i along c. Depending on the polarisation, it reflects 73% along a, 79% along b and 69% along c, a contrast of 10 points.", "The absorption of a small sphere of it in water has no strong, clear peak between 0.5 and 5 eV, but rises to 111 μm² per μm³ by 5 eV. The sphere's plasmon needs ε₁ near −3.5 and a small ε₂.", "From 0.63 eV to 0.87 eV, ε₁ is negative for one polarisation and positive for another. But to count as hyperbolic it has to be larger in size than ε₂ in both, and no such range is 0.05 eV wide. Within that stretch it comes nearest at 0.73 eV, where ε is −52 + 76i along a, −67 + 105i along b and 3.7 + 68i along c."]}, "run_times": {"this_property": ["r²SCAN+rVV10 single point with independent-particle optics (8 atoms, 252 k-points, 126-point k-mesh for the optics, 130 bands, k·p interpolation between the k-points): 1.7 min on 4 vCPUs (AMD EPYC)."]}}